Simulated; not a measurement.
{"formula": "MgFeAlO4", "space_group": "P4_122", "property": "refractive index and optical absorption", "method": {"name": "r²SCAN+U by independent particles, moved to HSE06's gap, without excitons, local fields, phonons or spin–orbit coupling", "program": "dft", "known_error": "We have no test on magnets, and in our tests on 54 other crystals with direct gaps over 1.2 eV, it missed the refractive index measured below the gap by 3% on average."}, "notes": ["In a magnet one shift for all transitions is crude, and those within an ion's own shell, which colour many such crystals, are missing.", "The onsets share the error of HSE06's gap. In our tests on 44 magnetic insulators of 3d metals, HSE06 missed the measured gap, mostly an edge of absorption, by 0.7 eV on average, and was usually too wide.", "The remaining notes are on the crystal's structure and ground state.", "In our tests on oxides, the gap in r²SCAN with a U missed measured ones by 0.5 eV on average, and was about as often too wide as too narrow.", "r²SCAN+U can choose the wrong magnetic order, or give one to a crystal that really has none."], "values": {"refractive_index_at_long_wavelengths": 1.87, "electronic_permittivity": 3.5, "refractive_index_at_589_nm": 1.91, "birefringence_at_long_wavelengths": 0.004, "birefringence_at_589_nm": 0.003, "abbe_number": 27, "onset_of_direct_absorption_at_1_per_μm_eV": 4.45, "onset_above_band_gap_eV": 0.15, "onset_of_direct_absorption_at_10_per_μm_eV": 4.7, "direct_absorption_at_589_nm_per_μm": 0, "efficiency_of_an_ideal_solar_cell_0.5_μm_thick_by_direct_absorption_percent": 0.0}, "structure": {"cell": {"a": 5.823, "c": 8.172}, "sites": [["Mg", "4a", 0, 0.2509, 0], ["Fe", "4c", 0.2522, 0.2522, 0.375], ["Al", "4b", 0.5, 0.2506, 0], ["O", "8d", 0.0231, 0.266, 0.7481], ["O", "8d", 0.2654, 0.4846, 0.9834]], "relaxed_in": "r²SCAN+U (U = 2.5 eV on Fe)", "starting_structure": "a calculated one from the Open Quantum Materials Database"}, "ground_state": {"method": "r²SCAN+U", "program": "dft", "energy_above_hull_meV_per_atom": 16, "magnetic_order": "antiferromagnetic"}, "notes_on_the_results": {"notes": ["Every transition is moved up by 1.11 eV, which makes the least direct gap 4.31 eV, as in HSE06. That is also its band gap, to within 0.02 eV.", "The transition across r²SCAN+U's least direct gap, at Γ, is forbidden or nearly so: its Kane energy 2|p|²/m is under 0.01 eV. The first transition at that point whose mean Kane energy is 1 eV or more lies 2.21 eV higher.", "The polarisations' onsets lie close together: their spread, from where one reaches 1 per μm to where all do, is 0.02 eV.", "Up to 11 eV, the mean ε₂, smoothed by 0.1 eV, has a peak of 3.9 at 5.5 eV."]}, "run_times": {"this_property": ["HSE06 single point (28 atoms, 32 k-points, spin-polarised): 41 s on 16 vCPUs (AMD EPYC).", "r²SCAN+U single point with independent-particle optics (28 atoms, 150 k-points, 75-point k-mesh for the optics, 194 bands, k·p interpolation between the k-points, spin-polarised): 1.7 min on 16 vCPUs (AMD EPYC).", "r²SCAN+U single point with independent-particle optics (28 atoms, 150 k-points, 1 k-point for the optics, 60 empty bands, spin-polarised): 1.7 min on 16 vCPUs (AMD EPYC).", "Together these used 66 vCPU-minutes."]}}